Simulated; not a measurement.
{"formula": "Y2FeB6", "space_group": "Pbam", "property": "orbital make-up of the electronic states", "method": {"name": "r²SCAN, with Löwdin's projections of the states", "program": "our DFT code", "known_error": "In our tests on 61 crystals, our DFT code and VASP agreed within 0.05 eV on a centre and 1 point on a share nine times in ten, but another choice of orbitals often changes a share by 10 to 60% of itself, and typically moves a centre by 0.1 eV, or by 0.3 for an early metal's d and 0.7 for a metal's p."}, "notes": ["Our DFT code projects the states on free atoms' orbitals, made orthogonal by Löwdin's method, and our own script averages over energy, so counts and shares are approximate.", "A shell's centre is the mean energy of the middle 80% of its filled states, over all its element's atoms, and its marks are the means around their 10% and 90% points. Its count includes its share of the bonds, so a formally empty shell has one too.", "Energies are from the Fermi level, and states are counted down to −12 eV, or −17 for Y 4d and B 2p. A shell may have gaps between its marks, so its centre is a mean and needn't be a level. Weight in a distant band can pull a mark far out, and the centre too.", "Densities of states are of both spins, and are converged to about 5%, except beside narrow peaks and in dips. Those at the Fermi level are averaged over about 0.1 eV, so beside a steep edge they take in its tail.", "The rest of the states lies in shells that aren't named, such as most elements' outer s, or in no orbital, as between the atoms. Most metals' empty p shells aren't projected on, so their neighbours' counts and shares take in part of that weight.", "The d shell of Y is wide enough to take in part of the neighbours' states, so its weight in the filled states and at the Fermi level can be too high.", "The remaining notes are on the crystal's structure and ground state.", "r²SCAN puts the magnetic metals Cr, Fe and Co too low in energy beside many of their compounds, so one that has been made can seem unstable, most of all where that element is among its competing phases."], "values": {"filled_shells": {"Y 4d": {"electrons_per_atom": 2.0, "centre_eV": -3.98, "lower_mark_eV": -9.4, "upper_mark_eV": -1.2}, "Fe 3d": {"electrons_per_atom": 6.8, "centre_eV": -2.11, "lower_mark_eV": -4.2, "upper_mark_eV": -1.0}, "B 2p": {"electrons_per_atom": 2.5, "centre_eV": -4.24, "lower_mark_eV": -8.9, "upper_mark_eV": -1.7}}, "states_at_the_fermi_level_per_eV_per_atom": 0.11, "mean_states_per_eV_per_atom_in_ranges_from_the_fermi_level": {"−1.5 to 0 eV": 0.28, "−0.3 to 0 eV": 0.077, "0 to 0.3 eV": 0.29, "0 to 1.5 eV": 0.32}, "shares_at_the_fermi_level_percent": {"Y 4d": 37, "Fe 3d": 36, "B 2p": 23, "the rest": 4}, "states_at_the_fermi_level_per_eV_per_atom_of_its_element": {"Y 4d": 0.19, "Fe 3d": 0.37, "B 2p": 0.039}}, "structure": {"cell": {"a": 9.106, "b": 11.454, "c": 3.554}, "sites": [["Y", "4g", 0.0566, 0.1288, 0], ["Y", "4g", 0.175, 0.4143, 0], ["Fe", "4g", 0.1386, 0.6791, 0], ["B", "4h", 0.0128, 0.2881, 0.5], ["B", "4h", 0.0545, 0.5685, 0.5], ["B", "4h", 0.1128, 0.9689, 0.5], ["B", "4h", 0.1333, 0.8133, 0.5], ["B", "4h", 0.211, 0.2328, 0.5], ["B", "4h", 0.2454, 0.5815, 0.5]], "relaxed_in": "r²SCAN", "starting_structure": "a calculated one from the Open Quantum Materials Database"}, "ground_state": {"method": "r²SCAN", "program": "our DFT code", "energy_above_hull_meV_per_atom": 8, "magnetic_order": "none"}, "notes_on_the_results": {"notes": ["Within 1.5 eV of the Fermi level the density of states, per eV and atom and averaged over about 0.1 eV, is highest (0.77) at the lower end of that range. Within 1.5 eV of the Fermi level it is lowest (0.070) at −0.15 eV."]}, "run_times": {"this_property": ["Our DFT code, r²SCAN single point with density of states (36 atoms, 120 k-points, 912-point k-mesh for the density of states): 72 s on 16 vCPUs (AMD EPYC)."]}}